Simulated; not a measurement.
{"material": "amorphous SiO₂/largely crystalline HfO₂ with an oxide layer of 50% Nd and 50% U, at 3.6×10¹⁴ cations/cm²", "family": "thinner and thicker dipole layers between amorphous silica and largely crystalline hafnia", "design": {"dopant": "U", "codopant": "Nd", "share": 50, "cations": 4}, "added_cations_1e14_per_cm2": {"Nd": 1.81, "U": 1.81}, "method": "Learned potentials made this structure. NEP89 quenched the two films, and PET-MAD relaxed them, and then, with every mass set to 25 u, melted the middle of the stack at 5000 K, held it at 3200 K for 4.5 ps, cooled it to 1400 K in 9 ps and then to 100 K, and relaxed it. r²SCAN in our DFT code at 500 eV (PAW, Γ point, dipole correction) then relaxed it for up to 12 steps, towards 0.12 eV/Å. Atoms tagged 0 stayed where the potentials put them, and those tagged 2 moved as one body. The undoped stacks' and crystalline oxides' values were calculated beforehand in our DFT code, with the same PAW files. A threshold shift is the vacuum step of a blank, which is the same stack with a layer of HfO₂, less this stack's. The learned potential is poor for open 4f shells, so it melted La in place of Nd, and only the DFT relaxation tells the two apart. There Nd is trivalent, with its 4f electrons held in the core, so their levels are left out of the gap. The blank's layer has as many cations as this one. What HSE06 adds to the blank is taken from a blank with eight. No cell was tested for whether bonds still join the silica to the hafnia.", "check_against_measurements": "At this dose the method failed its check. With La, Al and Y, mean shifts from the blank were 0.165 V off, where predicting no shift gives 0.166, though the three came out in the measured order. From the stack with no layer, which wasn't the check's zero, they were 0.05 V off. The measured values were interpolated or scaled from other doses, and the other elements and quantities are unchecked at this one. No measured shift was compared for Nd. No measured shift was compared for U.", "limits": "There is no silicon channel, gate metal or fixed charge, and the layer was put at the interface by hand. The potentials have no explicit long-range electrostatics. PET-MAD's energies favour large dipoles more than r²SCAN's do, so it probably exaggerates differences between layers. The slab's free faces can set its gap. The melt's height is fixed by an assumed volume for each oxide, which the added thickness mostly repeats.", "note": "This is one small glass. Its step scatters from glass to glass by 0.6 to 1.2 V, depending on the layer, so only the mean of many is a prediction. A state's shares are as our DFT code divides it among the atoms, and another division would give other shares.", "caution": "Some of these results are doubtful; see the notes after them.", "zero_of_the_shifts": "The blank only adds HfO₂ to HfO₂, which should shift nothing, yet its vacuum step lies 0.21 ± 0.05 V from that of the stack with no layer, for an unknown cause. So the zero of these shifts is unsure by about that much, and those from the blank were mostly more negative than the measured ones.", "threshold_shift_of_all_cells_V": {"mean": -0.228, "standard_error": 0.063, "cells": 125, "mean_from_the_stack_with_no_layer": -0.016}, "r2SCAN": {"vacuum_step_hafnia_less_silica_eV": -0.613, "slab_gap_eV": 0.883, "highest_filled_state_shares": {"O": 0.95, "Si": 0.0, "Hf": 0.05, "U": 0.0, "Nd": 0.0}, "lowest_empty_state_shares": {"O": 0.1, "Si": 0.0, "Hf": 0.0, "U": 0.89, "Nd": 0.0}, "threshold_shift_V": -0.194, "largest_force_left_eV_per_angstrom": 0.083, "dopants": {"Nd": {"effective_coordination_number": 4.39, "oxygen_bond_angstrom": 2.318, "share_of_its_oxygens_on_Si": 0.6, "share_of_its_oxygens_on_Hf": 0.4}, "U": {"effective_coordination_number": 5.14, "oxygen_bond_angstrom": 2.075, "share_of_its_oxygens_on_Si": 0.36, "share_of_its_oxygens_on_Hf": 0.64}}, "Si_O_Si_bridges": 42, "oxygens_on_one_Si": 12, "O_O_bonds": 0}, "HSE06_on_that_structure": {"vacuum_step_hafnia_less_silica_eV": -0.617, "slab_gap_eV": 2.167}, "structure_from_the_learned_potentials": {"cell_angstrom": [10.5, 10.5, 28.0], "elements": "O Si Si O O Si Si O O Si O O Si O O O O O Si O O O O O O O O O Si O O Si O O O Si Si O O O Si O O O Si O O Si O O Si Si Si O Si O O O O Si O O Si Si Si O Si Si O O O O Hf Hf O Hf Hf O O O Hf Hf O O O O O O O O O O Hf O O O Hf Hf Hf O O O O O O Hf O Hf O O O O O O O O O Hf Hf Hf O O O Hf O O O Hf O O Hf Hf Hf O O Hf O O Hf O O Hf O Hf U O U O O O O O O O Nd O Nd", "tags": "1000101111101001001100001010101011101111000010000101110001101010001001101211121122121222121222211212211122211212112222212111111212112122221111221111111111111", "positions_angstrom": [[7.609, 0.357, 9.921], [2.773, 7.508, 6.003], [5.548, 6.995, 6.807], [3.584, 1.217, 7.748], [2.295, 2.119, 9.812], [3.217, 6.475, 8.514], [0.666, 6.412, 9.88], [4.302, 10.318, 12.699], [3.862, 10.416, 10.071], [3.763, 9.468, 11.395], [7.624, 2.655, 9.039], [2.497, 7.604, 7.603], [1.912, 2.474, 11.365], [8.548, 8.969, 5.845], [0.393, 4.509, 6.582], [10.318, 9.771, 12.572], [6.854, 7.806, 7.319], [10.115, 5.268, 8.945], [3.664, 1.374, 9.335], [8.671, 1.757, 17.919], [9.142, 8.653, 8.416], [6.147, 5.694, 6.046], [2.276, 0.732, 5.616], [8.913, 0.657, 7.382], [6.66, 7.315, 13.006], [10.33, 0.14, 5.238], [1.632, 1.023, 12.032], [8.212, 4.478, 7.289], [7.592, 1.11, 11.426], [4.796, 1.503, 5.466], [0.018, 6.317, 11.326], [2.027, 4.667, 6.536], [2.379, 6.367, 9.94], [7.94, 0.122, 12.748], [4.934, 2.301, 9.76], [0.05, 9.358, 8.836], [6.147, 3.321, 9.291], [2.184, 9.095, 11.611], [0.94, 1.832, 17.485], [4.593, 8.083, 11.413], [6.69, 4.342, 6.746], [7.545, 0.778, 5.122], [4.416, 7.71, 5.851], [2.776, 3.269, 6.126], [9.406, 0.249, 13.502], [5.593, 3.934, 7.889], [2.401, 5.958, 5.568], [9.656, 5.201, 7.397], [9.346, 6.672, 6.786], [6.222, 1.759, 12.013], [8.824, 0.057, 5.85], [5.095, 7.097, 12.654], [0.964, 10.161, 11.509], [0.228, 10.395, 10.063], [1.202, 10.078, 5.943], [2.55, 5.073, 8.024], [4.798, 6.534, 8.168], [0.644, 7.975, 9.428], [6.256, 4.297, 10.539], [6.364, 1.635, 5.879], [8.997, 4.263, 13.094], [6.475, 1.238, 7.461], [9.686, 2.983, 12.468], [3.366, 1.736, 6.233], [7.773, 1.135, 8.445], [0.888, 9.844, 7.534], [9.704, 8.449, 15.394], [8.456, 7.984, 7.111], [6.737, 3.186, 5.634], [3.224, 3.124, 11.988], [4.322, 7.527, 14.049], [1.851, 8.677, 5.35], [4.752, 3.426, 18.802], [4.693, 2.196, 22.452], [3.02, 4.701, 19.272], [8.059, 3.51, 18.723], [1.09, 8.36, 18.582], [2.942, 1.048, 22.876], [4.392, 7.588, 16.896], [7.054, 7.424, 17.491], [2.94, 10.114, 21.349], [6.445, 10.112, 21.347], [9.921, 4.234, 19.137], [4.693, 3.449, 20.87], [5.168, 3.029, 14.034], [6.445, 8.739, 22.817], [9.943, 8.738, 22.828], [8.204, 8.701, 20.866], [1.728, 7.318, 16.871], [2.941, 6.3, 22.878], [6.44, 9.661, 19.218], [4.693, 0.724, 21.061], [9.94, 4.858, 21.353], [8.192, 5.977, 21.058], [6.444, 1.047, 22.875], [2.929, 9.945, 19.129], [8.368, 8.444, 18.629], [4.692, 7.447, 22.449], [5.084, 3.653, 12.061], [1.185, 8.701, 20.866], [8.195, 3.451, 20.868], [9.973, 7.34, 19.108], [4.826, 2.249, 17.053], [9.933, 8.585, 16.981], [1.192, 0.728, 21.06], [2.939, 4.86, 21.356], [4.691, 5.974, 21.062], [3.034, 5.972, 17.61], [4.623, 4.756, 17.14], [6.444, 3.489, 22.823], [3.026, 2.218, 18.905], [8.195, 0.728, 21.057], [10.076, 9.985, 19.11], [6.393, 2.11, 19.108], [1.192, 3.45, 20.873], [2.938, 8.74, 22.817], [6.442, 6.299, 22.876], [8.195, 2.194, 22.451], [6.442, 4.861, 21.352], [5.814, 3.699, 15.89], [4.694, 8.699, 20.866], [1.524, 9.956, 16.962], [3.585, 0.535, 15.247], [6.548, 0.747, 17.692], [6.41, 4.663, 19.285], [8.032, 9.982, 17.259], [7.452, 3.834, 16.845], [8.194, 7.447, 22.448], [1.652, 4.623, 17.136], [9.938, 3.487, 22.827], [9.975, 0.368, 17.31], [2.978, 0.843, 17.467], [1.189, 7.448, 22.45], [2.932, 7.386, 19.091], [9.939, 6.295, 22.878], [9.943, 10.109, 21.351], [9.942, 1.044, 22.878], [1.19, 5.975, 21.062], [4.532, 8.703, 18.731], [0.589, 3.333, 11.693], [6.613, 1.425, 15.52], [1.27, 3.474, 18.637], [2.942, 3.489, 22.828], [1.192, 2.194, 22.455], [6.22, 7.488, 15.518], [6.03, 9.388, 15.149], [5.306, 0.786, 14.199], [4.749, 10.241, 17.443], [8.381, 7.633, 14.996], [6.262, 5.612, 15.166], [0.36, 7.851, 14.467], [4.776, 5.547, 12.395], [8.792, 2.182, 11.364], [9.529, 10.123, 15.014], [8.981, 6.491, 12.883], [9.89, 1.785, 13.613], [2.498, 8.58, 15.157]]}, "structure_after_r2SCAN": {"cell_angstrom": [10.5, 10.5, 28.0], "elements": "O Si Si O O Si Si O O Si O O Si O O O O O Si O O O O O O O O O Si O O Si O O O Si Si O O O Si O O O Si O O Si O O Si Si Si O Si O O O O Si O O Si Si Si O Si Si O O O O Hf Hf O Hf Hf O O O Hf Hf O O O O O O O O O O Hf O O O Hf Hf Hf O O O O O O Hf O Hf O O O O O O O O O Hf Hf Hf O O O Hf O O O Hf O O Hf Hf Hf O O Hf O O Hf O O Hf O Hf U O U O O O O O O O Nd O Nd", "tags": "1000101111101001001100001010101011101111000010000101110001101010001001101211121122121222121222211212211122211212112222212111111212112122221111221111111111111", "positions_angstrom": [[7.631, 0.323, 9.891], [2.773, 7.508, 6.003], [5.548, 6.995, 6.807], [3.584, 1.217, 7.748], [2.324, 2.145, 9.819], [3.217, 6.475, 8.514], [0.673, 6.406, 9.885], [4.441, 10.304, 12.648], [3.92, 10.439, 10.036], [3.86, 9.479, 11.351], [7.642, 2.648, 9.035], [2.497, 7.604, 7.603], [1.948, 2.487, 11.375], [8.548, 8.969, 5.845], [0.393, 4.509, 6.582], [10.359, 9.764, 12.47], [6.854, 7.806, 7.319], [10.115, 5.268, 8.945], [3.684, 1.4, 9.331], [8.986, 1.746, 17.717], [9.142, 8.653, 8.416], [6.147, 5.694, 6.046], [2.276, 0.732, 5.616], [8.913, 0.657, 7.382], [6.844, 7.28, 12.756], [10.33, 0.14, 5.238], [1.695, 1.021, 12.026], [8.212, 4.478, 7.289], [7.649, 1.081, 11.38], [4.796, 1.503, 5.466], [0.059, 6.28, 11.334], [2.027, 4.667, 6.536], [2.391, 6.379, 9.939], [7.988, 0.109, 12.716], [4.945, 2.338, 9.774], [0.05, 9.358, 8.836], [6.174, 3.332, 9.283], [2.28, 9.106, 11.588], [1.274, 1.757, 17.366], [4.694, 8.096, 11.306], [6.69, 4.342, 6.746], [7.545, 0.778, 5.122], [4.416, 7.71, 5.851], [2.776, 3.269, 6.126], [9.481, 0.235, 13.427], [5.593, 3.934, 7.889], [2.401, 5.958, 5.568], [9.656, 5.201, 7.397], [9.346, 6.672, 6.786], [6.287, 1.741, 11.959], [8.824, 0.057, 5.85], [5.257, 7.103, 12.515], [1.047, 10.16, 11.462], [0.308, 10.422, 10.022], [1.202, 10.078, 5.943], [2.55, 5.073, 8.024], [4.798, 6.534, 8.168], [0.631, 7.974, 9.445], [6.316, 4.312, 10.518], [6.364, 1.635, 5.879], [8.932, 4.185, 13.047], [6.475, 1.238, 7.461], [9.71, 2.956, 12.424], [3.366, 1.736, 6.233], [7.773, 1.135, 8.445], [0.888, 9.844, 7.534], [9.917, 8.431, 15.259], [8.456, 7.984, 7.111], [6.737, 3.186, 5.634], [3.246, 3.154, 12.008], [4.577, 7.559, 13.952], [1.851, 8.677, 5.35], [5.116, 3.424, 18.639], [5.045, 2.198, 22.279], [3.357, 4.686, 19.09], [8.416, 3.511, 18.548], [1.404, 8.312, 18.433], [3.294, 1.049, 22.703], [4.612, 7.608, 16.636], [7.155, 7.537, 17.399], [3.292, 10.115, 21.175], [6.797, 10.114, 21.174], [10.281, 4.21, 18.949], [5.044, 3.45, 20.697], [5.325, 3.012, 13.95], [6.796, 8.741, 22.644], [10.295, 8.74, 22.655], [8.555, 8.702, 20.692], [1.978, 7.223, 16.729], [3.292, 6.302, 22.704], [6.776, 9.704, 19.07], [5.044, 0.726, 20.888], [10.292, 4.86, 21.18], [8.544, 5.978, 20.884], [6.795, 1.049, 22.702], [3.292, 9.928, 18.958], [8.683, 8.456, 18.514], [5.044, 7.448, 22.276], [5.11, 3.677, 12.014], [1.536, 8.702, 20.692], [8.547, 3.452, 20.695], [10.274, 7.316, 18.954], [5.262, 2.242, 16.88], [10.202, 8.538, 16.833], [1.543, 0.729, 20.886], [3.291, 4.861, 21.182], [5.043, 5.976, 20.889], [3.339, 5.908, 17.426], [4.985, 4.767, 16.967], [6.796, 3.49, 22.65], [3.398, 2.202, 18.703], [8.546, 0.729, 20.883], [10.375, 9.947, 18.934], [6.753, 2.124, 18.966], [1.543, 3.451, 20.7], [3.29, 8.741, 22.643], [6.794, 6.3, 22.702], [8.546, 2.196, 22.277], [6.794, 4.862, 21.179], [6.186, 3.738, 15.721], [5.045, 8.701, 20.692], [1.842, 9.877, 16.805], [3.823, 0.533, 15.132], [6.881, 0.751, 17.561], [6.764, 4.672, 19.097], [8.332, 9.958, 17.114], [7.826, 3.881, 16.661], [8.546, 7.448, 22.275], [2.019, 4.52, 16.939], [10.29, 3.488, 22.653], [10.276, 0.344, 17.141], [3.292, 0.792, 17.316], [1.541, 7.449, 22.276], [3.293, 7.364, 18.891], [10.291, 6.296, 22.704], [10.294, 10.11, 21.177], [10.294, 1.045, 22.704], [1.542, 5.977, 20.888], [4.884, 8.684, 18.571], [0.617, 3.336, 11.688], [6.959, 1.434, 15.276], [1.62, 3.424, 18.479], [3.294, 3.491, 22.655], [1.543, 2.195, 22.282], [6.408, 7.52, 15.432], [6.28, 9.446, 14.872], [5.547, 0.792, 14.097], [5.103, 10.206, 17.256], [8.562, 7.638, 14.883], [6.511, 5.65, 14.926], [0.572, 7.857, 14.328], [4.811, 5.573, 12.313], [8.87, 2.122, 11.3], [9.712, 10.096, 14.914], [9.025, 6.387, 12.872], [9.94, 1.77, 13.568], [2.686, 8.511, 15.041]]}, "notes_on_the_results": {"known_limit": "Where our DFT code holds a lanthanide's 4f shell in the core, it uses pslibrary's PAW files with an added f projector. That projector was set by agreement with VASP, so a repeat in VASP isn't wholly independent. "}, "run_times": ["melt and quench of 2 cells with the learned potential PET-MAD, 64 runs (157 atoms): 1,991 to 5,179 s each on 4 vCPUs (AMD EPYC, Intel Xeon).", "r²SCAN relaxation in our DFT code, 126 runs (157 atoms): 367 to 2,082 s each on 16 vCPUs (AMD EPYC, Intel Xeon).", "HSE06 single point in our DFT code, 4 runs (157 atoms): 545 to 947 s each on 16 vCPUs (AMD EPYC)."]}